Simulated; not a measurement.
{"material": "amorphous CaHfO₃ on GaN", "family": "amorphous insulators on GaN and silicon carbide", "design": {"channel": "GaN", "host": "Hf", "guest": "Ca", "share": 0.5, "nitrogen": 0}, "what": "one periodic stack of amorphous CaHfO₃ and GaN(0001), with two interfaces", "formula": "Ca22Ga120Hf22H18N120O75", "method": "Quenched from the melt with the learned potential PET-MAD, and partly relaxed in r²SCAN with the channel's inner planes held. The barriers use this stack's line-up, HSE06 edges for the channel, and dielectric-dependent PBE0 edges for the vibrating glass. The channel is two mirrored halves, whose backs are capped with hydrogen and face each other across a gap.", "check_against_measurements": {"summary": "Barriers for holes were compared with 18 photoemission values from three groups, mostly of simple oxides on GaN. A change of insulator within one group's values was 0.63 eV off, against 1.03 eV for predicting no change, but among the metal oxides alone it was hardly better than predicting no change. Barriers for electrons failed the same check (1.6 eV off, no better than no change), and oxynitrides, the interface's own dipole and the other properties are unchecked.", "properties": {"barrier for holes": {"bar": "missed, with an error in a change of 0.63 eV, where 0.5 was allowed and predicting no change gives 1.03", "least_change_taken_as_resolved": "0.65 eV"}}, "failed": {"barrier for electrons": "an error in a change of 1.63 eV, against a bar of 0.50 and 1.60 for predicting no change"}}, "known_limit": "Against 12 measured cases on GaN and SiC, ten of this method's conduction edges were within about 0.8 eV, as often high as low. MgO's was about 3 eV too low, and that of an oxide of Al and Ti 1.5 eV too high. So a change in the barrier for electrons between insulators was no better than predicting none.", "caveats": ["By our own rule, a cell is partly crystallised if its cations' strongest Bragg peak is over half a perfect crystal's. Glassy ones have 0.15 to 0.4 of it, and some lie between.", "The hybrid's gaps of these glasses can miss those of real films by about 2 eV either way. Silica's is 9.9 eV against a measured 8.9 (Afanas'ev and Stesmans, 2000), and MgO's barriers on GaN are 2.3 eV for holes and 0.1 for electrons, against a measured 1.2 and 2.8 (Supardan and colleagues, 2019)."], "against_photoemission": "This very pair wasn't compared. In the check's HfO₂ on GaN, the barrier for holes is 0.31 eV above the median of 2 series of measurements (whose values span 1.3 eV). This design may miss by another amount.", "quench_ps": 13.8, "partly_crystallised": false, "strongest_bragg_peak_of_the_cations": 0.225, "barriers_ev": {"electrons": 1.433, "holes": 1.358}, "r2scan_gap_at_one_k_point_ev": 2.426, "largest_force_left_ev_angstrom": 0.141, "structure_from_learned_potential": {"lattice_angstrom": [[9.567, 5.524, 0.0], [-9.567, 5.524, 0.0], [0.0, 0.0, 47.9]], "sites_fractional": [["Ga", 0.0034, 0.5017, 0.5849], ["Ga", 0.1672, 0.8342, 0.5854], ["Ga", 0.0017, 0.0032, 0.5877], ["Ga", 0.1705, 0.34, 0.5873], ["Ga", 0.3367, 0.6701, 0.5821], ["Ga", 0.3338, 0.1686, 0.5864], ["Ga", 0.5003, 0.4997, 0.5866], ["Ga", 0.6687, 0.833, 0.5832], ["Ga", 0.5012, 0.0019, 0.5858], ["Ga", 0.6698, 0.3369, 0.5832], ["Ga", 0.8338, 0.667, 0.5849], ["Ga", 0.8314, 0.1677, 0.5883], ["N", 0.1683, 0.6699, 0.5714], ["N", 0.3341, 0.0012, 0.573], ["N", 0.1667, 0.1708, 0.5736], ["N", 0.3357, 0.501, 0.572], ["N", 0.5035, 0.8381, 0.5711], ["N", 0.4985, 0.3328, 0.572], ["N", 0.6667, 0.6643, 0.5718], ["N", 0.8365, 0.0032, 0.5732], ["N", 0.6671, 0.1666, 0.5723], ["N", 0.8395, 0.5045, 0.5713], ["N", 0.0007, 0.8368, 0.5728], ["N", 0.0006, 0.3332, 0.5734], ["Ga", 0.1662, 0.6672, 0.5309], ["Ga", 0.3337, 0.0004, 0.5318], ["Ga", 0.1664, 0.1672, 0.5323], ["Ga", 0.3336, 0.4989, 0.5314], ["Ga", 0.5008, 0.8347, 0.5308], ["Ga", 0.4992, 0.3331, 0.5315], ["Ga", 0.6663, 0.6655, 0.5313], ["Ga", 0.8348, 0.0015, 0.5321], ["Ga", 0.6671, 0.1662, 0.5317], ["Ga", 0.8346, 0.5009, 0.531], ["Ga", 1.0, 0.8343, 0.5318], ["Ga", 1.0, 0.3327, 0.5322], ["N", 0.0, 0.5, 0.5182], ["N", 0.1667, 0.8333, 0.5182], ["N", 0.0, 0.0, 0.5182], ["N", 0.1667, 0.3333, 0.5182], ["N", 0.3333, 0.6667, 0.5182], ["N", 0.3333, 0.1667, 0.5182], ["N", 0.5, 0.5, 0.5182], ["N", 0.6667, 0.8333, 0.5182], ["N", 0.5, 0.0, 0.5182], ["N", 0.6667, 0.3333, 0.5182], ["N", 0.8333, 0.6667, 0.5182], ["N", 0.8333, 0.1667, 0.5182], ["Ga", 0.0, 0.5, 0.4773], ["Ga", 0.1667, 0.8333, 0.4773], ["Ga", 0.0, 0.0, 0.4773], ["Ga", 0.1667, 0.3333, 0.4773], ["Ga", 0.3333, 0.6667, 0.4773], ["Ga", 0.3333, 0.1667, 0.4773], ["Ga", 0.5, 0.5, 0.4773], ["Ga", 0.6667, 0.8333, 0.4773], ["Ga", 0.5, 0.0, 0.4773], ["Ga", 0.6667, 0.3333, 0.4773], ["Ga", 0.8333, 0.6667, 0.4773], ["Ga", 0.8333, 0.1667, 0.4773], ["N", 0.1667, 0.6667, 0.4639], ["N", 0.3333, 1.0, 0.4639], ["N", 0.1667, 0.1667, 0.4639], ["N", 0.3333, 0.5, 0.4639], ["N", 0.5, 0.8333, 0.4639], ["N", 0.5, 0.3333, 0.4639], ["N", 0.6667, 0.6667, 0.4639], ["N", 0.8333, 1.0, 0.4639], ["N", 0.6667, 0.1667, 0.4639], ["N", 0.8333, 0.5, 0.4639], ["N", 0.0, 0.8333, 0.4639], ["N", 1.0, 0.3333, 0.4639], ["Ga", 0.1667, 0.6667, 0.4231], ["Ga", 0.3333, 1.0, 0.4231], ["Ga", 0.1667, 0.1667, 0.4231], ["Ga", 0.3333, 0.5, 0.4231], ["Ga", 0.5, 0.8333, 0.4231], ["Ga", 0.5, 0.3333, 0.4231], ["Ga", 0.6667, 0.6667, 0.4231], ["Ga", 0.8333, 1.0, 0.4231], ["Ga", 0.6667, 0.1667, 0.4231], ["Ga", 0.8333, 0.5, 0.4231], ["Ga", 0.0, 0.8333, 0.4231], ["Ga", 1.0, 0.3333, 0.4231], ["N", 0.0, 0.5, 0.4097], ["N", 0.1667, 0.8333, 0.4097], ["N", 0.0, 0.0, 0.4097], ["N", 0.1667, 0.3333, 0.4097], ["N", 0.3333, 0.6667, 0.4097], ["N", 0.3333, 0.1667, 0.4097], ["N", 0.5, 0.5, 0.4097], ["N", 0.6667, 0.8333, 0.4097], ["N", 0.5, 0.0, 0.4097], ["N", 0.6667, 0.3333, 0.4097], ["N", 0.8333, 0.6667, 0.4097], ["N", 0.8333, 0.1667, 0.4097], ["Ga", 0.0, 0.5, 0.3689], ["Ga", 0.1667, 0.8333, 0.3689], ["Ga", 0.0, 0.0, 0.3689], ["Ga", 0.1667, 0.3333, 0.3689], ["Ga", 0.3333, 0.6667, 0.3689], ["Ga", 0.3333, 0.1667, 0.3689], ["Ga", 0.5, 0.5, 0.3689], ["Ga", 0.6667, 0.8333, 0.3689], ["Ga", 0.5, 0.0, 0.3689], ["Ga", 0.6667, 0.3333, 0.3689], ["Ga", 0.8333, 0.6667, 0.3689], ["Ga", 0.8333, 0.1667, 0.3689], ["N", 0.1667, 0.6667, 0.3555], ["N", 0.3333, 1.0, 0.3555], ["N", 0.1667, 0.1667, 0.3555], ["N", 0.3333, 0.5, 0.3555], ["N", 0.5, 0.8333, 0.3555], ["N", 0.5, 0.3333, 0.3555], ["N", 0.6667, 0.6667, 0.3555], ["N", 0.8333, 1.0, 0.3555], ["N", 0.6667, 0.1667, 0.3555], ["N", 0.8333, 0.5, 0.3555], ["N", 0.0, 0.8333, 0.3555], ["N", 1.0, 0.3333, 0.3555], ["H", 0.3333, 1.0, 0.3342], ["H", 0.1667, 0.1667, 0.3342], ["H", 0.3333, 0.5, 0.3342], ["H", 0.5, 0.8333, 0.3342], ["H", 0.6667, 0.6667, 0.3342], ["H", 0.6667, 0.1667, 0.3342], ["H", 0.8333, 0.5, 0.3342], ["H", 0.0, 0.8333, 0.3342], ["H", 1.0, 0.3333, 0.3342], ["Ga", 0.0018, 0.4931, 0.0005], ["Ga", 0.1624, 0.8233, 0.9997], ["Ga", 0.9957, 0.9879, 0.9972], ["Ga", 0.167, 0.3266, 0.9995], ["Ga", 0.3337, 0.6652, 0.9993], ["Ga", 0.3323, 0.1585, 0.0007], ["Ga", 0.4989, 0.497, 0.0027], ["Ga", 0.6673, 0.8336, 0.9997], ["Ga", 0.5021, 0.9994, 0.999], ["Ga", 0.668, 0.3286, 0.0034], ["Ga", 0.8348, 0.6596, 0.9999], ["Ga", 0.8347, 0.1625, 0.0015], ["N", 0.1667, 0.6602, 0.0136], ["N", 0.3319, 0.992, 0.0129], ["N", 0.1634, 0.1575, 0.0121], ["N", 0.3315, 0.4964, 0.0135], ["N", 0.4999, 0.8312, 0.013], ["N", 0.498, 0.3287, 0.0143], ["N", 0.6681, 0.6652, 0.0126], ["N", 0.8357, 0.9945, 0.0135], ["N", 0.6667, 0.1618, 0.0145], ["N", 0.8356, 0.4961, 0.0145], ["N", 0.9982, 0.8269, 0.0135], ["N", 0.0029, 0.3277, 0.014], ["Ga", 0.1668, 0.666, 0.0541], ["Ga", 0.3333, 0.9985, 0.0538], ["Ga", 0.1654, 0.165, 0.0534], ["Ga", 0.3323, 0.4997, 0.0542], ["Ga", 0.5, 0.8331, 0.0538], ["Ga", 0.4993, 0.3324, 0.0548], ["Ga", 0.6678, 0.6675, 0.054], ["Ga", 0.8343, 0.999, 0.054], ["Ga", 0.6665, 0.1652, 0.0548], ["Ga", 0.8345, 0.5004, 0.0547], ["Ga", 0.0001, 0.8332, 0.0539], ["Ga", 0.0006, 0.3329, 0.0543], ["N", 0.0, 0.5, 0.0676], ["N", 0.1667, 0.8333, 0.0676], ["N", 0.0, 0.0, 0.0676], ["N", 0.1667, 0.3333, 0.0676], ["N", 0.3333, 0.6667, 0.0676], ["N", 0.3333, 0.1667, 0.0676], ["N", 0.5, 0.5, 0.0676], ["N", 0.6667, 0.8333, 0.0676], ["N", 0.5, 0.0, 0.0676], ["N", 0.6667, 0.3333, 0.0676], ["N", 0.8333, 0.6667, 0.0676], ["N", 0.8333, 0.1667, 0.0676], ["Ga", 0.0, 0.5, 0.1084], ["Ga", 0.1667, 0.8333, 0.1084], ["Ga", 0.0, 0.0, 0.1084], ["Ga", 0.1667, 0.3333, 0.1084], ["Ga", 0.3333, 0.6667, 0.1084], ["Ga", 0.3333, 0.1667, 0.1084], ["Ga", 0.5, 0.5, 0.1084], ["Ga", 0.6667, 0.8333, 0.1084], ["Ga", 0.5, 0.0, 0.1084], ["Ga", 0.6667, 0.3333, 0.1084], ["Ga", 0.8333, 0.6667, 0.1084], ["Ga", 0.8333, 0.1667, 0.1084], ["N", 0.1667, 0.6667, 0.1218], ["N", 0.3333, 1.0, 0.1218], ["N", 0.1667, 0.1667, 0.1218], ["N", 0.3333, 0.5, 0.1218], ["N", 0.5, 0.8333, 0.1218], ["N", 0.5, 0.3333, 0.1218], ["N", 0.6667, 0.6667, 0.1218], ["N", 0.8333, 1.0, 0.1218], ["N", 0.6667, 0.1667, 0.1218], ["N", 0.8333, 0.5, 0.1218], ["N", 0.0, 0.8333, 0.1218], ["N", 1.0, 0.3333, 0.1218], ["Ga", 0.1667, 0.6667, 0.1627], ["Ga", 0.3333, 1.0, 0.1627], ["Ga", 0.1667, 0.1667, 0.1627], ["Ga", 0.3333, 0.5, 0.1627], ["Ga", 0.5, 0.8333, 0.1627], ["Ga", 0.5, 0.3333, 0.1627], ["Ga", 0.6667, 0.6667, 0.1627], ["Ga", 0.8333, 1.0, 0.1627], ["Ga", 0.6667, 0.1667, 0.1627], ["Ga", 0.8333, 0.5, 0.1627], ["Ga", 0.0, 0.8333, 0.1627], ["Ga", 1.0, 0.3333, 0.1627], ["N", 0.0, 0.5, 0.176], ["N", 0.1667, 0.8333, 0.176], ["N", 0.0, 0.0, 0.176], ["N", 0.1667, 0.3333, 0.176], ["N", 0.3333, 0.6667, 0.176], ["N", 0.3333, 0.1667, 0.176], ["N", 0.5, 0.5, 0.176], ["N", 0.6667, 0.8333, 0.176], ["N", 0.5, 0.0, 0.176], ["N", 0.6667, 0.3333, 0.176], ["N", 0.8333, 0.6667, 0.176], ["N", 0.8333, 0.1667, 0.176], ["Ga", 0.0, 0.5, 0.2169], ["Ga", 0.1667, 0.8333, 0.2169], ["Ga", 0.0, 0.0, 0.2169], ["Ga", 0.1667, 0.3333, 0.2169], ["Ga", 0.3333, 0.6667, 0.2169], ["Ga", 0.3333, 0.1667, 0.2169], ["Ga", 0.5, 0.5, 0.2169], ["Ga", 0.6667, 0.8333, 0.2169], ["Ga", 0.5, 0.0, 0.2169], ["Ga", 0.6667, 0.3333, 0.2169], ["Ga", 0.8333, 0.6667, 0.2169], ["Ga", 0.8333, 0.1667, 0.2169], ["N", 0.1667, 0.6667, 0.2302], ["N", 0.3333, 1.0, 0.2302], ["N", 0.1667, 0.1667, 0.2302], ["N", 0.3333, 0.5, 0.2302], ["N", 0.5, 0.8333, 0.2302], ["N", 0.5, 0.3333, 0.2302], ["N", 0.6667, 0.6667, 0.2302], ["N", 0.8333, 1.0, 0.2302], ["N", 0.6667, 0.1667, 0.2302], ["N", 0.8333, 0.5, 0.2302], ["N", 0.0, 0.8333, 0.2302], ["N", 1.0, 0.3333, 0.2302], ["H", 0.3333, 1.0, 0.2515], ["H", 0.1667, 0.1667, 0.2515], ["H", 0.3333, 0.5, 0.2515], ["H", 0.5, 0.8333, 0.2515], ["H", 0.6667, 0.6667, 0.2515], ["H", 0.6667, 0.1667, 0.2515], ["H", 0.8333, 0.5, 0.2515], ["H", 0.0, 0.8333, 0.2515], ["H", 1.0, 0.3333, 0.2515], ["O", 0.6527, 0.814, 0.6215], ["O", 0.367, 0.4084, 0.7037], ["O", 0.4772, 0.6031, 0.9083], ["O", 0.8883, 0.6955, 0.8473], ["O", 0.3772, 0.6956, 0.6717], ["O", 0.9713, 0.6946, 0.7876], ["O", 0.7312, 0.7811, 0.7957], ["O", 0.8266, 0.1458, 0.9639], ["O", 0.3256, 0.7721, 0.8631], ["Hf", 0.4161, 0.4214, 0.8779], ["Ca", 0.4475, 0.8313, 0.7591], ["O", 0.8331, 0.5009, 0.6696], ["Hf", 0.3052, 0.7642, 0.8216], ["O", 0.1774, 0.4736, 0.9109], ["O", 0.6038, 0.4964, 0.8613], ["Ca", 0.3273, 0.8727, 0.9336], ["O", 0.2923, 0.9957, 0.6802], ["Ca", 0.7173, 0.9713, 0.8192], ["Hf", 0.202, 0.5461, 0.648], ["O", 0.4907, 0.6582, 0.7434], ["O", 0.8313, 0.6593, 0.6241], ["O", 0.0096, 0.2721, 0.8637], ["Ca", 0.2843, 0.8115, 0.699], ["Hf", 0.1491, 0.2861, 0.709], ["Ca", 0.7993, 0.6067, 0.7092], ["O", 0.9555, 0.6156, 0.9121], ["O", 0.9354, 0.163, 0.7112], ["O", 0.4968, 0.9579, 0.7186], ["O", 0.357, 0.9147, 0.7944], ["Hf", 0.6756, 0.0032, 0.9394], ["O", 0.6926, 0.9373, 0.7496], ["Ca", 0.8446, 0.9275, 0.8779], ["O", 0.837, 0.7609, 0.9048], ["Hf", 0.9889, 0.657, 0.648], ["Hf", 0.2543, 0.4918, 0.7838], ["O", 0.6642, 0.9092, 0.6766], ["O", 0.2744, 0.2577, 0.8576], ["O", 0.5197, 0.8821, 0.9109], ["Ca", 0.4805, 0.1602, 0.706], ["O", 0.1784, 0.3263, 0.9604], ["O", 0.403, 0.227, 0.7442], ["O", 0.1209, 0.3929, 0.6795], ["Ca", 0.6556, 0.1925, 0.6484], ["O", 0.9958, 0.9575, 0.9588], ["O", 0.6706, 0.8474, 0.9608], ["Hf", 0.8227, 0.2339, 0.8753], ["O", 0.3525, 0.1655, 0.962], ["O", 0.9789, 0.4588, 0.9629], ["O", 0.8613, 0.4365, 0.864], ["Ca", 0.9058, 0.533, 0.8205], ["O", 0.5016, 0.4834, 0.6249], ["Ca", 0.1347, 0.5068, 0.866], ["O", 0.0018, 0.821, 0.6714], ["O", 0.9488, 0.5523, 0.7298], ["Hf", 0.6986, 0.7546, 0.7553], ["O", 0.1492, 0.0749, 0.8058], ["Hf", 0.3159, 0.5037, 0.9382], ["Hf", 0.4383, 0.4204, 0.7459], ["Ca", 0.0683, 0.9475, 0.7116], ["O", 0.8229, 0.1674, 0.6263], ["O", 0.1291, 0.5919, 0.8202], ["O", 0.5351, 0.3114, 0.6693], ["O", 0.0066, 0.0048, 0.6273], ["Hf", 0.7056, 0.0295, 0.7112], ["O", 0.4151, 0.4547, 0.7869], ["Ca", 0.2916, 0.0582, 0.7763], ["O", 0.4918, 0.4913, 0.9629], ["O", 0.8039, 0.3053, 0.9151], ["O", 0.213, 0.3695, 0.7481], ["O", 0.696, 0.1156, 0.8474], ["Ca", 0.9861, 0.2907, 0.9343], ["O", 0.8348, 0.642, 0.9612], ["Ca", 0.9252, 0.4001, 0.6979], ["O", 0.1156, 0.6296, 0.674], ["Hf", 0.5164, 0.8354, 0.6428], ["O", 0.6449, 0.5445, 0.7439], ["O", 0.184, 0.8734, 0.7388], ["O", 0.6336, 0.8101, 0.855], ["Hf", 0.1757, 0.9935, 0.6487], ["O", 0.6718, 0.6308, 0.6745], ["Ca", 0.6705, 0.6753, 0.9371], ["O", 0.3485, 0.681, 0.6205], ["Ca", 0.5578, 0.6128, 0.823], ["O", 0.6594, 0.4622, 0.9166], ["Ca", 0.9975, 0.1846, 0.6492], ["O", 0.357, 0.3287, 0.9165], ["O", 0.0415, 0.5327, 0.6235], ["Ca", 0.8119, 0.83, 0.652], ["O", 0.3099, 0.1493, 0.6248], ["Hf", 0.1111, 0.1935, 0.8319], ["O", 0.5027, 0.9887, 0.6254], ["O", 0.3347, 0.6602, 0.9607], ["Ca", 0.3448, 0.3237, 0.6551], ["Ca", 0.1765, 0.129, 0.9344], ["O", 0.1501, 0.8311, 0.6247], ["O", 0.4134, 0.6904, 0.8033], ["Ca", 0.9546, 0.8581, 0.8125], ["Hf", 0.8341, 0.4627, 0.9396], ["O", 0.859, 0.8142, 0.7298], ["O", 0.1425, 0.7956, 0.9621], ["O", 0.1821, 0.3685, 0.6267], ["O", 0.9235, 0.0194, 0.8367], ["Hf", 0.0059, 0.8036, 0.9345], ["O", 0.3693, 0.5501, 0.8579], ["O", 0.5177, 0.0077, 0.9606], ["O", 0.1209, 0.3421, 0.8075], ["O", 0.6624, 0.3371, 0.9649], ["O", 0.8174, 0.0785, 0.906], ["Hf", 0.6563, 0.4804, 0.6473], ["Hf", 0.0757, 0.6868, 0.7563], ["Hf", 0.5043, 0.3385, 0.9441], ["O", 0.7101, 0.2003, 0.6965], ["O", 0.1685, 0.9427, 0.9147], ["O", 0.2182, 0.6301, 0.7613], ["Hf", 0.8043, 0.5795, 0.8801], ["Ca", 0.5083, 0.6434, 0.6973], ["O", 0.6904, 0.3594, 0.6203], ["Hf", 0.4757, 0.746, 0.88], ["O", 0.1482, 0.1422, 0.6807]]}, "structure_after_r2scan": {"lattice_angstrom": [[9.567, 5.524, 0.0], [-9.567, 5.524, 0.0], [0.0, 0.0, 47.9]], "sites_fractional": [["Ga", 0.0032, 0.5036, 0.5854], ["Ga", 0.1672, 0.836, 0.5858], ["Ga", 0.0017, 0.0042, 0.5879], ["Ga", 0.1711, 0.3415, 0.5875], ["Ga", 0.336, 0.6708, 0.5823], ["Ga", 0.3337, 0.1696, 0.5865], ["Ga", 0.5012, 0.5001, 0.5861], ["Ga", 0.6676, 0.8336, 0.5833], ["Ga", 0.5015, 0.0027, 0.5858], ["Ga", 0.6698, 0.3371, 0.5835], ["Ga", 0.8345, 0.6684, 0.5848], ["Ga", 0.8313, 0.1684, 0.588], ["N", 0.168, 0.6713, 0.5716], ["N", 0.3342, 0.0022, 0.5731], ["N", 0.1669, 0.1721, 0.5736], ["N", 0.3361, 0.5024, 0.5722], ["N", 0.5027, 0.8384, 0.5711], ["N", 0.4991, 0.333, 0.5719], ["N", 0.6673, 0.6657, 0.5718], ["N", 0.836, 0.0034, 0.5731], ["N", 0.6671, 0.1673, 0.5722], ["N", 0.8393, 0.5052, 0.5715], ["N", 0.0011, 0.8381, 0.5729], ["N", 0.0015, 0.3354, 0.5736], ["Ga", 0.1661, 0.6674, 0.5312], ["Ga", 0.3337, 0.0005, 0.532], ["Ga", 0.1664, 0.1675, 0.5325], ["Ga", 0.3335, 0.4991, 0.5315], ["Ga", 0.5007, 0.8348, 0.5308], ["Ga", 0.4992, 0.333, 0.5316], ["Ga", 0.6665, 0.6658, 0.5313], ["Ga", 0.8348, 0.0015, 0.5322], ["Ga", 0.667, 0.1663, 0.5317], ["Ga", 0.8346, 0.5011, 0.5312], ["Ga", 0.0001, 0.8345, 0.532], ["Ga", 0.0002, 0.3332, 0.5324], ["N", 0.0, 0.5, 0.5182], ["N", 0.1667, 0.8333, 0.5182], ["N", 0.0, 0.0, 0.5182], ["N", 0.1667, 0.3333, 0.5182], ["N", 0.3333, 0.6667, 0.5182], ["N", 0.3333, 0.1667, 0.5182], ["N", 0.5, 0.5, 0.5182], ["N", 0.6667, 0.8333, 0.5182], ["N", 0.5, 0.0, 0.5182], ["N", 0.6667, 0.3333, 0.5182], ["N", 0.8333, 0.6667, 0.5182], ["N", 0.8333, 0.1667, 0.5182], ["Ga", 0.0, 0.5, 0.4773], ["Ga", 0.1667, 0.8333, 0.4773], ["Ga", 0.0, 0.0, 0.4773], ["Ga", 0.1667, 0.3333, 0.4773], ["Ga", 0.3333, 0.6667, 0.4773], ["Ga", 0.3333, 0.1667, 0.4773], ["Ga", 0.5, 0.5, 0.4773], ["Ga", 0.6667, 0.8333, 0.4773], ["Ga", 0.5, 0.0, 0.4773], ["Ga", 0.6667, 0.3333, 0.4773], ["Ga", 0.8333, 0.6667, 0.4773], ["Ga", 0.8333, 0.1667, 0.4773], ["N", 0.1667, 0.6667, 0.4639], ["N", 0.3333, 1.0, 0.4639], ["N", 0.1667, 0.1667, 0.4639], ["N", 0.3333, 0.5, 0.4639], ["N", 0.5, 0.8333, 0.4639], ["N", 0.5, 0.3333, 0.4639], ["N", 0.6667, 0.6667, 0.4639], ["N", 0.8333, 1.0, 0.4639], ["N", 0.6667, 0.1667, 0.4639], ["N", 0.8333, 0.5, 0.4639], ["N", 0.0, 0.8333, 0.4639], ["N", 1.0, 0.3333, 0.4639], ["Ga", 0.1667, 0.6667, 0.4231], ["Ga", 0.3333, 1.0, 0.4231], ["Ga", 0.1667, 0.1667, 0.4231], ["Ga", 0.3333, 0.5, 0.4231], ["Ga", 0.5, 0.8333, 0.4231], ["Ga", 0.5, 0.3333, 0.4231], ["Ga", 0.6667, 0.6667, 0.4231], ["Ga", 0.8333, 1.0, 0.4231], ["Ga", 0.6667, 0.1667, 0.4231], ["Ga", 0.8333, 0.5, 0.4231], ["Ga", 0.0, 0.8333, 0.4231], ["Ga", 1.0, 0.3333, 0.4231], ["N", 0.0, 0.5, 0.4097], ["N", 0.1667, 0.8333, 0.4097], ["N", 0.0, 0.0, 0.4097], ["N", 0.1667, 0.3333, 0.4097], ["N", 0.3333, 0.6667, 0.4097], ["N", 0.3333, 0.1667, 0.4097], ["N", 0.5, 0.5, 0.4097], ["N", 0.6667, 0.8333, 0.4097], ["N", 0.5, 0.0, 0.4097], ["N", 0.6667, 0.3333, 0.4097], ["N", 0.8333, 0.6667, 0.4097], ["N", 0.8333, 0.1667, 0.4097], ["Ga", 0.0, 0.5, 0.3689], ["Ga", 0.1667, 0.8333, 0.3689], ["Ga", 0.0, 0.0, 0.3689], ["Ga", 0.1667, 0.3333, 0.3689], ["Ga", 0.3333, 0.6667, 0.3689], ["Ga", 0.3333, 0.1667, 0.3689], ["Ga", 0.5, 0.5, 0.3689], ["Ga", 0.6667, 0.8333, 0.3689], ["Ga", 0.5, 0.0, 0.3689], ["Ga", 0.6667, 0.3333, 0.3689], ["Ga", 0.8333, 0.6667, 0.3689], ["Ga", 0.8333, 0.1667, 0.3689], ["N", 0.1667, 0.6667, 0.3555], ["N", 0.3333, 1.0, 0.3555], ["N", 0.1667, 0.1667, 0.3555], ["N", 0.3333, 0.5, 0.3555], ["N", 0.5, 0.8333, 0.3555], ["N", 0.5, 0.3333, 0.3555], ["N", 0.6667, 0.6667, 0.3555], ["N", 0.8333, 1.0, 0.3555], ["N", 0.6667, 0.1667, 0.3555], ["N", 0.8333, 0.5, 0.3555], ["N", 0.0, 0.8333, 0.3555], ["N", 1.0, 0.3333, 0.3555], ["H", 0.3333, 1.0, 0.3342], ["H", 0.1667, 0.1667, 0.3342], ["H", 0.3333, 0.5, 0.3342], ["H", 0.5, 0.8333, 0.3342], ["H", 0.6667, 0.6667, 0.3342], ["H", 0.6667, 0.1667, 0.3342], ["H", 0.8333, 0.5, 0.3342], ["H", 0.0, 0.8333, 0.3342], ["H", 1.0, 0.3333, 0.3342], ["Ga", 0.0001, 0.4952, 0.0002], ["Ga", 0.1611, 0.8253, 0.9993], ["Ga", 0.9951, 0.9907, 0.9976], ["Ga", 0.1653, 0.3288, 0.9996], ["Ga", 0.3325, 0.6674, 0.9996], ["Ga", 0.3319, 0.1605, 0.0002], ["Ga", 0.4972, 0.4987, 0.0026], ["Ga", 0.6667, 0.8365, 0.9997], ["Ga", 0.5018, 0.0017, 0.9992], ["Ga", 0.6668, 0.3311, 0.0029], ["Ga", 0.8338, 0.6625, 1.0], ["Ga", 0.8336, 0.1647, 0.0013], ["N", 0.1652, 0.6624, 0.0134], ["N", 0.3311, 0.994, 0.0126], ["N", 0.1635, 0.1601, 0.012], ["N", 0.3302, 0.4982, 0.0135], ["N", 0.4994, 0.8335, 0.0131], ["N", 0.4969, 0.3306, 0.0141], ["N", 0.6668, 0.6673, 0.0125], ["N", 0.8349, 0.9972, 0.0135], ["N", 0.6663, 0.1649, 0.0143], ["N", 0.8344, 0.4983, 0.0142], ["N", 0.9978, 0.8292, 0.0134], ["N", 0.0016, 0.3301, 0.0138], ["Ga", 0.1665, 0.6663, 0.0539], ["Ga", 0.333, 0.9987, 0.0537], ["Ga", 0.1655, 0.1653, 0.0534], ["Ga", 0.332, 0.4999, 0.0542], ["Ga", 0.4999, 0.8335, 0.0538], ["Ga", 0.4992, 0.3326, 0.0547], ["Ga", 0.6676, 0.6678, 0.0539], ["Ga", 0.8343, 0.9995, 0.054], ["Ga", 0.6664, 0.1658, 0.0546], ["Ga", 0.8343, 0.5006, 0.0545], ["Ga", 0.0, 0.8334, 0.0538], ["Ga", 0.0005, 0.3332, 0.0542], ["N", 0.0, 0.5, 0.0676], ["N", 0.1667, 0.8333, 0.0676], ["N", 0.0, 0.0, 0.0676], ["N", 0.1667, 0.3333, 0.0676], ["N", 0.3333, 0.6667, 0.0676], ["N", 0.3333, 0.1667, 0.0676], ["N", 0.5, 0.5, 0.0676], ["N", 0.6667, 0.8333, 0.0676], ["N", 0.5, 0.0, 0.0676], ["N", 0.6667, 0.3333, 0.0676], ["N", 0.8333, 0.6667, 0.0676], ["N", 0.8333, 0.1667, 0.0676], ["Ga", 0.0, 0.5, 0.1084], ["Ga", 0.1667, 0.8333, 0.1084], ["Ga", 0.0, 0.0, 0.1084], ["Ga", 0.1667, 0.3333, 0.1084], ["Ga", 0.3333, 0.6667, 0.1084], ["Ga", 0.3333, 0.1667, 0.1084], ["Ga", 0.5, 0.5, 0.1084], ["Ga", 0.6667, 0.8333, 0.1084], ["Ga", 0.5, 0.0, 0.1084], ["Ga", 0.6667, 0.3333, 0.1084], ["Ga", 0.8333, 0.6667, 0.1084], ["Ga", 0.8333, 0.1667, 0.1084], ["N", 0.1667, 0.6667, 0.1218], ["N", 0.3333, 1.0, 0.1218], ["N", 0.1667, 0.1667, 0.1218], ["N", 0.3333, 0.5, 0.1218], ["N", 0.5, 0.8333, 0.1218], ["N", 0.5, 0.3333, 0.1218], ["N", 0.6667, 0.6667, 0.1218], ["N", 0.8333, 1.0, 0.1218], ["N", 0.6667, 0.1667, 0.1218], ["N", 0.8333, 0.5, 0.1218], ["N", 0.0, 0.8333, 0.1218], ["N", 1.0, 0.3333, 0.1218], ["Ga", 0.1667, 0.6667, 0.1627], ["Ga", 0.3333, 1.0, 0.1627], ["Ga", 0.1667, 0.1667, 0.1627], ["Ga", 0.3333, 0.5, 0.1627], ["Ga", 0.5, 0.8333, 0.1627], ["Ga", 0.5, 0.3333, 0.1627], ["Ga", 0.6667, 0.6667, 0.1627], ["Ga", 0.8333, 1.0, 0.1627], ["Ga", 0.6667, 0.1667, 0.1627], ["Ga", 0.8333, 0.5, 0.1627], ["Ga", 0.0, 0.8333, 0.1627], ["Ga", 1.0, 0.3333, 0.1627], ["N", 0.0, 0.5, 0.176], ["N", 0.1667, 0.8333, 0.176], ["N", 0.0, 0.0, 0.176], ["N", 0.1667, 0.3333, 0.176], ["N", 0.3333, 0.6667, 0.176], ["N", 0.3333, 0.1667, 0.176], ["N", 0.5, 0.5, 0.176], ["N", 0.6667, 0.8333, 0.176], ["N", 0.5, 0.0, 0.176], ["N", 0.6667, 0.3333, 0.176], ["N", 0.8333, 0.6667, 0.176], ["N", 0.8333, 0.1667, 0.176], ["Ga", 0.0, 0.5, 0.2169], ["Ga", 0.1667, 0.8333, 0.2169], ["Ga", 0.0, 0.0, 0.2169], ["Ga", 0.1667, 0.3333, 0.2169], ["Ga", 0.3333, 0.6667, 0.2169], ["Ga", 0.3333, 0.1667, 0.2169], ["Ga", 0.5, 0.5, 0.2169], ["Ga", 0.6667, 0.8333, 0.2169], ["Ga", 0.5, 0.0, 0.2169], ["Ga", 0.6667, 0.3333, 0.2169], ["Ga", 0.8333, 0.6667, 0.2169], ["Ga", 0.8333, 0.1667, 0.2169], ["N", 0.1667, 0.6667, 0.2302], ["N", 0.3333, 1.0, 0.2302], ["N", 0.1667, 0.1667, 0.2302], ["N", 0.3333, 0.5, 0.2302], ["N", 0.5, 0.8333, 0.2302], ["N", 0.5, 0.3333, 0.2302], ["N", 0.6667, 0.6667, 0.2302], ["N", 0.8333, 1.0, 0.2302], ["N", 0.6667, 0.1667, 0.2302], ["N", 0.8333, 0.5, 0.2302], ["N", 0.0, 0.8333, 0.2302], ["N", 1.0, 0.3333, 0.2302], ["H", 0.3333, 1.0, 0.2515], ["H", 0.1667, 0.1667, 0.2515], ["H", 0.3333, 0.5, 0.2515], ["H", 0.5, 0.8333, 0.2515], ["H", 0.6667, 0.6667, 0.2515], ["H", 0.6667, 0.1667, 0.2515], ["H", 0.8333, 0.5, 0.2515], ["H", 0.0, 0.8333, 0.2515], ["H", 1.0, 0.3333, 0.2515], ["O", 0.6472, 0.8144, 0.6215], ["O", 0.3671, 0.4145, 0.7029], ["O", 0.4698, 0.6106, 0.9086], ["O", 0.8659, 0.7071, 0.8475], ["O", 0.3731, 0.6933, 0.6721], ["O", 0.9527, 0.7076, 0.7868], ["O", 0.721, 0.7897, 0.7963], ["O", 0.825, 0.1514, 0.9637], ["O", 0.324, 0.7925, 0.8641], ["Hf", 0.3971, 0.429, 0.8777], ["Ca", 0.4412, 0.85, 0.7604], ["O", 0.8341, 0.5121, 0.6703], ["Hf", 0.2962, 0.7787, 0.8229], ["O", 0.1733, 0.4748, 0.9106], ["O", 0.5859, 0.5013, 0.8621], ["Ca", 0.3274, 0.894, 0.9333], ["O", 0.3128, 0.0014, 0.6773], ["Ca", 0.7063, 0.981, 0.8193], ["Hf", 0.1987, 0.548, 0.6485], ["O", 0.4728, 0.6675, 0.7452], ["O", 0.8322, 0.6622, 0.624], ["O", 0.9989, 0.2959, 0.8605], ["Ca", 0.2789, 0.8166, 0.6997], ["Hf", 0.1511, 0.2909, 0.7082], ["Ca", 0.7924, 0.622, 0.7083], ["O", 0.9507, 0.6234, 0.9113], ["O", 0.9472, 0.1355, 0.7127], ["O", 0.4974, 0.9609, 0.7181], ["O", 0.3347, 0.9224, 0.7946], ["Hf", 0.6737, 0.0087, 0.9393], ["O", 0.6825, 0.9503, 0.7532], ["Ca", 0.8403, 0.9347, 0.8774], ["O", 0.83, 0.7696, 0.9055], ["Hf", 0.9921, 0.6679, 0.6485], ["Hf", 0.2616, 0.5125, 0.7809], ["O", 0.6597, 0.9133, 0.6764], ["O", 0.2554, 0.2685, 0.8566], ["O", 0.5149, 0.8924, 0.9114], ["Ca", 0.4834, 0.163, 0.7062], ["O", 0.1729, 0.3295, 0.9605], ["O", 0.4071, 0.2346, 0.7443], ["O", 0.1049, 0.3888, 0.6799], ["Ca", 0.6579, 0.1912, 0.6492], ["O", 0.9938, 0.9632, 0.9592], ["O", 0.6687, 0.8534, 0.9609], ["Hf", 0.8124, 0.2452, 0.8742], ["O", 0.3497, 0.1682, 0.9614], ["O", 0.9753, 0.4649, 0.9625], ["O", 0.8436, 0.447, 0.8637], ["Ca", 0.8901, 0.5483, 0.8206], ["O", 0.504, 0.4828, 0.624], ["Ca", 0.1198, 0.529, 0.8682], ["O", 0.0028, 0.831, 0.6725], ["O", 0.9452, 0.5755, 0.73], ["Hf", 0.6775, 0.7605, 0.7563], ["O", 0.1329, 0.0945, 0.8036], ["Hf", 0.3111, 0.5079, 0.9385], ["Hf", 0.4335, 0.4226, 0.7455], ["Ca", 0.0284, 0.9617, 0.7127], ["O", 0.8237, 0.1693, 0.6259], ["O", 0.1128, 0.6216, 0.8238], ["O", 0.5408, 0.3151, 0.6699], ["O", 0.0047, 0.0074, 0.6272], ["Hf", 0.7079, 0.0267, 0.7125], ["O", 0.4177, 0.4678, 0.7861], ["Ca", 0.2775, 0.0717, 0.7764], ["O", 0.4863, 0.493, 0.9629], ["O", 0.7998, 0.3148, 0.9146], ["O", 0.2135, 0.3798, 0.7467], ["O", 0.6845, 0.1271, 0.8466], ["Ca", 0.9803, 0.2962, 0.9337], ["O", 0.8327, 0.6492, 0.9612], ["Ca", 0.9272, 0.4211, 0.699], ["O", 0.1146, 0.6342, 0.6745], ["Hf", 0.512, 0.8353, 0.6432], ["O", 0.6355, 0.558, 0.7421], ["O", 0.1605, 0.892, 0.7386], ["O", 0.6267, 0.8211, 0.8555], ["Hf", 0.1805, 0.0019, 0.6501], ["O", 0.6636, 0.6325, 0.6728], ["Ca", 0.6638, 0.6795, 0.9375], ["O", 0.3433, 0.6832, 0.6207], ["Ca", 0.5499, 0.6237, 0.8241], ["O", 0.6557, 0.4708, 0.9167], ["Ca", 0.9971, 0.1873, 0.649], ["O", 0.3516, 0.3338, 0.9163], ["O", 0.0396, 0.5382, 0.624], ["Ca", 0.8084, 0.8335, 0.6515], ["O", 0.3091, 0.1538, 0.6247], ["Hf", 0.0985, 0.2152, 0.8301], ["O", 0.5058, 0.9908, 0.6251], ["O", 0.3317, 0.6634, 0.9612], ["Ca", 0.3505, 0.3307, 0.6551], ["Ca", 0.1705, 0.1359, 0.9347], ["O", 0.1487, 0.8372, 0.6249], ["O", 0.403, 0.7037, 0.8036], ["Ca", 0.9453, 0.8737, 0.8129], ["Hf", 0.8318, 0.4713, 0.9392], ["O", 0.8076, 0.8239, 0.7236], ["O", 0.1411, 0.8025, 0.9615], ["O", 0.1825, 0.3725, 0.627], ["O", 0.9144, 0.0368, 0.8364], ["Hf", 0.0016, 0.8101, 0.9343], ["O", 0.3576, 0.5645, 0.8583], ["O", 0.5187, 0.0157, 0.9608], ["O", 0.1238, 0.3713, 0.8052], ["O", 0.6587, 0.3448, 0.9646], ["O", 0.8146, 0.0889, 0.9051], ["Hf", 0.6585, 0.4819, 0.6471], ["Hf", 0.0691, 0.7072, 0.7571], ["Hf", 0.5, 0.343, 0.9434], ["O", 0.7272, 0.2037, 0.6982], ["O", 0.1623, 0.9516, 0.9143], ["O", 0.2114, 0.6487, 0.7607], ["Hf", 0.7891, 0.5873, 0.8804], ["Ca", 0.5126, 0.6547, 0.6984], ["O", 0.6901, 0.3568, 0.6206], ["Hf", 0.4688, 0.7562, 0.8804], ["O", 0.1571, 0.1488, 0.6793]]}, "definitions": "The barrier for holes is the channel's valence edge less the insulator's, and that for electrons is the insulator's conduction edge less the channel's. By our own rule, the glass's valence edge passes over one filled level for every 20 anions, which in oxides usually puts it 0.2 to 0.7 eV under the highest, and with nitrogen can put it further. Its conduction edge passes over up to as many empty levels that are spread over fewer than ten atoms.", "run_times": ["r²SCAN and HSE06 on the channel's crystal (4 atoms): 11 s on 16 vCPUs (Intel Xeon).", "melt, quench and vibrations of the glass with PET-MAD, 6 runs (105 atoms): 2,150 to 2,675 s each on 4 vCPUs (AMD EPYC).", "r²SCAN relaxation of the glass in the DFT code, 6 runs (105 atoms): 153 to 1,442 s each on 16 vCPUs (AMD EPYC, Intel Xeon).", "levels of the glass in the DFT code, once with HSE06 and twice with dielectric-dependent PBE0, 6 runs (105 atoms): 426 to 1,017 s each on 16 vCPUs (AMD EPYC, Intel Xeon).", "melt and quench of the insulator on the channel with PET-MAD, 10 runs (287 atoms): 687 to 2,300 s each on 16 vCPUs (AMD EPYC, Intel Xeon).", "r²SCAN relaxation of the stack in the DFT code, 10 runs (377 atoms): 461 to 1,444 s each on 16 vCPUs (AMD EPYC, Intel Xeon)."]}